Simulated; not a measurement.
{"title": "A matched pair for the selective deposition of Ru: Ru(EtCp)₂, with butanal as the inhibitor, on Ru(0001) and on HfO₂", "precursor": "Ru(EtCp)₂ [bis(ethylcyclopentadienyl)ruthenium]", "inhibitor": "butanal", "co-reactant": "H₂ [hydrogen]", "series": ["Selective deposition: each precursor, after butanal, on two surfaces. The first is bare Ru(0001), and the second is amorphous HfO₂ with 6.7 OH per nm²", "Selective deposition: Ru(EtCp)₂ [bis(ethylcyclopentadienyl)ruthenium], after each inhibitor, on two surfaces. The first is bare Ru(0001), and the second is amorphous HfO₂ with 6.7 OH per nm²", "Selective deposition: Ru(EtCp)₂ [bis(ethylcyclopentadienyl)ruthenium], after butanal, on two surfaces. The first is bare Ru(0001), and the second is each member in turn"], "method": "Plane-wave PAW DFT, on periodic slabs. Learned potentials quenched any glass and proposed the poses and paths, and r²SCAN+rVV10 refined the lowest, so it gives the structures, bond lengths and charges. The other functionals' energies are single points on those structures, with hybrids only where the slab has a gap. A lower pose or path may exist, and only a few sorts of first reaction were searched. On a layer those were up to three sorts at what is left of the surface, and one attack on the inhibitor.", "known_errors": "Such calculations failed our test of whether they predict a measured selectivity. A kinetic rule, which we fixed beforehand, turned their energies into a call of growth on one surface, on the other, or with no selectivity. It was right for 22 of 50 published cases (44%), where always saying “no selectivity” is right for 25. Of the 25 selective cases it got 6 and had 3 backwards, and it called 9 of the other 25 selective. Where all the functionals agreed it was right for 19 of 38. On 24 further cases it got 11, as does that same guess. This tests the slabs, the energies and that rule together, and says nothing of any one energy's accuracy. The simpler comparisons of rates that are given here weren't tested themselves, and neither they nor the methods' agreement should be read as a forecast of whether or where a film grows. Each surface is one small, ideal patch, which is taken to stay as it is. A rate is that of the most reactive site that was found, however scarce, so a face with few such sites can seem as reactive as one with many. Steps, grain boundaries, dirt, later reactions, the precursor's decomposition in the gas and the growth of nuclei are left out, so a ratio of first steps' rates isn't a film's selectivity. This method's transition states missed our check against measurements: r²SCAN+rVV10 put 18 of 19, mostly of small molecules on silicon and metals, lower against the gas than experiments do, and was off by 0.38 eV on average (76% of their mean size, or 3.7 decades in a rate at 250 °C), and rev-vdW-DF2 by 0.30 eV (59%). A second check judged r²SCAN+rVV10's mean errors by pass marks that we fixed beforehand. Its measurements are mostly of small molecules, and its desorptions mostly of weakly bound ones, near 200 K. The 55 free-energy barriers to desorption from metals were 22% off, mostly too high, which passes, but is no better than guessing one value for all (rev-vdW-DF2 was 30% off, mostly too low, and misses). Without Au and Ag r²SCAN+rVV10's error is 32%, which would miss. The 31 on bare oxides and graphite were 18% off, which passes (rev-vdW-DF2 was 29% off, and misses). The 20 prefactors of desorption were 1.5 decades off, mostly too high, which only just passes, but is no better than guessing one value for all. The 16 free-energy barriers to a first reaction on metals were 26% off, mostly too low, which misses (rev-vdW-DF2 was 26% off, mostly too low, and misses). The 14 free-energy barriers to a layer's decomposition on metals were 51% off, mostly too high, which misses, and is no better than guessing one value for all (rev-vdW-DF2 was 50% off, and misses). The worst was four times too high, in a perfect layer that left its fragments no free site, and 3 more layers gave no value. The 10 chances that a precursor reacts at a collision were 4.2 decades off, too high in 8, which misses, and is no better than guessing one value for all (rev-vdW-DF2 was 4.0 decades off, too high in 8, and misses). About half of those references are our estimates from the dose that saturates a face, whereas the calculation is for its best site. The 12 chances that H₂ or CH₄ reacts at a collision with a metal were 1.6 decades off, too high in 12, which passes (rev-vdW-DF2 was 1.0 decades off, too high in 10, and passes). The 43 full layers' densities were 27% off, which misses. On metals the outcome was right for 42 of 43 molecules that react on heating, and 18 of 27 that leave whole, which misses. Another 5 of its slowest cases hadn't ended. No rate was checked for a precursor of Mo, Ru or Hf, on a native oxide, or for any precursor on a layer.", "definitions": "Energies are electronic ones, in eV, with no zero-point term. A binding energy, a top and a reaction energy count from the surface and the molecule apart, and are negative where they lie lower. A reaction's top is its highest saddle, or what stands in for one, and its products may lie higher still. Its barrier is that top above the whole molecule's bound state, as it's given. No barrier was searched between that state and the gas or a path's start, so the desorption barrier is taken as the binding's size. A reaction's values are those of the site where its path was followed, and its product may lie lower at another. A table of the fastest reaction's rates takes each method's own fastest at each temperature. But on a layer each reaction's way in from the gas was followed too, and gives the top where it's the harder step. A layer's loss counts from the intact layer, with any co-reactant apart. It's that of one of the better-held molecules, so a weaker one may go sooner, and the last ones later. A method that has no value for it is given r²SCAN+rVV10's in the fates. Those and the uptakes are a freshly dosed layer's, before any co-reactant. A star marks what is bound to the surface, and ·H a molecule or ligand that has taken up a hydrogen.", "rates": {"about": "Rates are by transition-state theory, from each named method's energies on r²SCAN+rVV10's structures, with a value for each temperature. The spread is the range of the methods' logarithms. rev-vdW-DF2 and optB88-vdW are close kin, so their agreement shows little. Gases are ideal, with their translation, rigid rotation, symmetry number and spin. Calculated vibrations are r²SCAN+rVV10's harmonic ones, of the whole molecule and of the surface's light atoms that it engages. A small imaginary one counts as real, and any under 50 cm⁻¹ is raised to that. Estimated vibrations come from a rule of ours, which turns a gas's rigid motions into soft vibrations and is fitted to calculated ones, so their prefactors are only typical ones. On 919 calculated states, most of them outside that fit, it misses the free energy's thermal part by 12% on average (about 13-fold in a rate at 280 °C), and by far more with bulky ligands, so it's shifted to match a like calculated state where there is one. For a bulky precursor that is bonded or reacting on an insulator's layer, that shift instead comes from fits of ours to how tightly its structure is held, made on about 4,000 calculated states. With each face left out in turn, they miss those states' thermal part by 5% on average (about threefold in a rate at 250 °C). They're less sure in the most crowded states, and at a top that is no saddle. On a conductor's layer the same fits are used, and are less sure, since they were made on insulators. They're corrected there by half of their mean miss on the clean face, for that precursor or else for others. Every site is taken to cover 0.2 nm², to match the calculated one, to ignore its neighbours and to trap each molecule that strikes it while it's empty. Desorption follows from that by detailed balance. “At once” marks a constant over kT/h, about 10¹³ s⁻¹, where this theory fails and no spread is given. A reaction's rate is how fast an unreacted site is converted for good, if that were its only reaction. A product can fall back until its by-product leaves, or until a further step uses it up, which is assumed to take a second. Only the time that a site spends unreacted is counted, so a rate can exceed that step's. A layer's group that leaves as a molecule counts as lost only once it's in the gas. An H atom that splits off an arriving molecule on a metal is assumed not to return. The rate includes the wait for a molecule, so it can't exceed the collisions, and methods that all reach that limit may still differ on the barrier. Tunnelling, other conformers and a weakly bound molecule's free gliding are left out, so the spread isn't the whole error. These are single steps on an ideal face, and not rates of growth.", "celsius": [150, 250, 350], "pressures_Pa": {"precursor": 10, "inhibitor": 100, "co-reactant": 100}}, "surfaces": {"Ru(0001)": {"is": "bare Ru(0001)", "work_function_eV": {"r²SCAN+rVV10": 5.15}}, "HfO₂": {"is": "amorphous HfO₂ with 6.7 OH per nm²", "note": "This is one patch of 1.2 nm² of one glass, whose sites differ from each other and from other patches'.", "slab's_band_edges_from_the_vacuum_eV": {"r²SCAN+rVV10": {"highest_filled": -5.69, "lowest_empty": -1.4}, "HSE06-D3(BJ)": {"highest_filled": -6.39, "lowest_empty": -1.07}}}}, "precursor_on_the_clean_surfaces": {"Ru(0001)": {"cell": "1.01 nm², 64 atoms before the gas, 3×3 k-points and 510 eV", "doubts": ["Some of these results are doubtful; see the notes after them."], "whole_molecule": {"held_by": "3 bonds between its Ru and the face's Ru and 5 bonds between its C and the face's Ru", "shortest_distances_Å": {"its Ru to the face's Ru": 2.56, "its C to the face's Ru": 2.14}, "its_most_stretched_bond": "Ru–C, by 114%", "bader_charge_of_the_bound_molecule_e": -0.38, "binding_energy_eV": {"r²SCAN+rVV10": -3.15, "rev-vdW-DF2": -2.7, "optB88-vdW": -2.62, "spread": "0.53 eV (17%)"}, "vibrations": "calculated", "desorption": {"log10_prefactor_per_second_at_250_C": 18.1, "log10_rate_constant_per_second": {"r²SCAN+rVV10": [-20.3, -13.0, -8.0], "rev-vdW-DF2": [-15.0, -8.6, -4.3], "optB88-vdW": [-14.0, -7.9, -3.7], "spread": [6.3, 5.1, 4.3]}}}, "fastest_reaction_by_r²SCAN+rVV10_at_250_C": {"equation": "Ru(EtCp)₂ → C₁₄H₁₇Ru* + H*, by C–H scission", "doubts": ["Its top is the highest structure on the lowest way through all that DFT's search calculated, and may be no true saddle.", "Some of these results are doubtful; see the notes after them."], "sort": "scission of one of its C–H bonds", "lengths_at_its_top_Å": {"C–H, parting": 1.44}, "bader_charge_of_the_gas's_atoms_at_its_end_e": -0.59, "barrier_eV": {"r²SCAN+rVV10": 0.21, "rev-vdW-DF2": 0.18, "optB88-vdW": 0.22, "spread": "0.04 eV (19%)"}, "reaction_energy_eV": {"r²SCAN+rVV10": -3.94, "rev-vdW-DF2": -3.44, "optB88-vdW": -3.31, "spread": "0.63 eV (16%)"}, "vibrations": "calculated", "log10_prefactor_per_second_at_250_C": 13.0, "notes_on_the_results": {"doubts": ["An approximate top stands in for its transition state, so its rate is rough.", "On its path the molecule comes near its periodic image, so the values include that contact."]}}, "log10_rate_of_the_fastest_reaction_per_site_per_second": {"r²SCAN+rVV10": [4.2, 4.1, 4.1], "rev-vdW-DF2": [4.2, 4.1, 4.1], "optB88-vdW": [4.2, 4.1, 4.1], "spread": [0.0, 0.0, 0.0]}, "other_reactions": [{"equation": "Ru(EtCp)₂ → Ru(EtCp)* + EtCp*", "no_result": "DFT followed it, but its top, its product or its rate was unsound, so its values are left out. As calculated it wasn't clearly faster than those that are given, though it might be."}], "notes_on_the_results": {"doubts": ["The bound molecule comes within 2.3 Å of its periodic image, so its energy includes that contact.", "The bound molecule has a bond far longer than in the gas (Ru–C, by 114%), so it's only loosely called whole. Its binding, and the barriers that count from it, are those of a molecule that has already opened or partly come apart."]}}, "HfO₂": {"cell": "1.19 nm², 105 atoms before the gas, 1×1 k-points and 540 eV", "doubts": ["Some of these results are doubtful; see the notes after them."], "whole_molecule": {"held_by": "no bond or hydrogen bond, going by distances", "shortest_distances_Å": {"its H to the face's Hf": 2.99}, "bader_charge_of_the_bound_molecule_e": 0.01, "binding_energy_eV": {"r²SCAN+rVV10": -1.4, "rev-vdW-DF2": -1.16, "optB88-vdW": -1.54, "HSE06-D3(BJ)": -1.65, "ωB97M-V": -1.52, "spread": "0.49 eV (35%)"}, "vibrations": "calculated", "desorption": {"log10_prefactor_per_second_at_250_C": 17.6, "log10_rate_constant_per_second": {"r²SCAN+rVV10": [2.2, 5.2, 7.2], "rev-vdW-DF2": [5.0, 7.5, 9.1], "optB88-vdW": [0.5, 3.8, 6.0], "HSE06-D3(BJ)": [-0.7, 2.8, 5.2], "ωB97M-V": [0.8, 4.0, 6.2], "spread": [5.7, 4.7, 3.9]}}}, "fastest_reaction_by_r²SCAN+rVV10_at_250_C": {"equation": "O–H* + Ru(EtCp)₂ → O–Ru(EtCp)* + EtCpH", "sort": "exchange of its EtCp with the face's O–H", "lengths_at_its_top_Å": {"O–H, parting": 1.8, "H–C, forming": 1.14, "Ru–O, forming": 2.99}, "barrier_eV": {"r²SCAN+rVV10": 2.07, "rev-vdW-DF2": 1.98, "optB88-vdW": 1.95, "HSE06-D3(BJ)": 2.37, "ωB97M-V": 2.43, "spread": "0.48 eV (23%)"}, "reaction_energy_with_the_by_product_in_the_gas_eV": {"r²SCAN+rVV10": 1.28, "rev-vdW-DF2": 1.4, "optB88-vdW": 1.08, "HSE06-D3(BJ)": 1.24, "ωB97M-V": 1.3, "spread": "0.32 eV (25%)"}, "desorption_barrier_of_the_by_product_eV": {"r²SCAN+rVV10": 1.38, "rev-vdW-DF2": 1.33, "optB88-vdW": 1.45, "HSE06-D3(BJ)": 1.23, "ωB97M-V": 1.15, "spread": "0.30 eV (22%)"}, "vibrations": "calculated", "log10_prefactor_per_second_at_250_C": 11.8}, "log10_rate_of_the_fastest_reaction_per_site_per_second": {"r²SCAN+rVV10": [-13.1, -8.9, -7.6], "rev-vdW-DF2": [-12.7, -10.2, -8.8], "optB88-vdW": [-12.5, -7.1, -5.5], "HSE06-D3(BJ)": [-16.0, -10.6, -8.0], "ωB97M-V": [-16.5, -11.3, -9.5], "spread": [4.0, 4.2, 4.0]}, "other_reactions": [{"equation": "Ru(EtCp)₂ → Ru(EtCp)* + EtCp*", "doubts": ["Some of these results are doubtful; see the notes after them."], "r²SCAN+rVV10": {"reaction_energy_eV": 1.53}, "notes_on_the_results": {"doubts": ["At 250 °C its product mostly falls back.", "Its saddle is very loose, or another motion's."]}}], "notes_on_the_results": {"doubts": ["The bound molecule comes within 2.5 Å of its periodic image, so its energy includes that contact."]}}}, "inhibitor_on_the_clean_surfaces": {"Ru(0001)": {"cell": "1.01 nm², 64 atoms before the gas, 3×3 k-points and 540 eV", "whole_molecule": {"held_by": "2 bonds between its C and the face's Ru, 2 bonds between its O and the face's Ru and 1 bond between its H and the face's Ru", "shortest_distances_Å": {"its C to the face's Ru": 2.16, "its O to the face's Ru": 2.12, "its H to the face's Ru": 1.82}, "its_most_stretched_bond": "C–O, by 12%", "bader_charge_of_the_bound_molecule_e": -0.56, "binding_energy_eV": {"r²SCAN+rVV10": -1.67, "rev-vdW-DF2": -1.35, "optB88-vdW": -1.28, "spread": "0.39 eV (23%)"}, "vibrations": "calculated", "desorption": {"log10_prefactor_per_second_at_250_C": 18.3, "log10_rate_constant_per_second": {"r²SCAN+rVV10": [-1.5, 4.8], "rev-vdW-DF2": [2.2, 5.3, 7.4], "optB88-vdW": [3.1, 6.0, 8.0]}}}, "fastest_reaction_by_r²SCAN+rVV10_at_250_C": {"equation": "butanal → C₄H₇O* + H*, by C–H scission", "doubts": ["Some of these results are doubtful; see the notes after them."], "sort": "scission of one of its C–H bonds", "lengths_at_its_top_Å": {"C–H, parting": 1.49}, "bader_charge_of_the_gas's_atoms_at_its_end_e": -0.89, "barrier_eV": {"r²SCAN+rVV10": 0.11, "rev-vdW-DF2": 0.15, "optB88-vdW": 0.22, "spread": "0.11 eV (100%)"}, "top_eV": {"r²SCAN+rVV10": -1.56, "rev-vdW-DF2": -1.21, "optB88-vdW": -1.06, "spread": "0.50 eV (32%)"}, "reaction_energy_eV": {"r²SCAN+rVV10": -2.26, "rev-vdW-DF2": -1.88, "optB88-vdW": -1.74, "spread": "0.52 eV (23%)"}, "vibrations": "calculated", "log10_prefactor_per_second_at_250_C": 13.0, "notes_on_the_results": {"doubts": ["Its reaction energy is that of a lower form of the product, to which no way was calculated."]}}, "log10_rate_of_the_fastest_reaction_per_site_per_second": {"r²SCAN+rVV10": [5.5, 5.4, 5.4], "rev-vdW-DF2": [5.5, 5.4, 5.4], "optB88-vdW": [5.5, 5.4, 5.4], "spread": [0.0, 0.0, 0.0]}}, "HfO₂": {"cell": "1.19 nm², 105 atoms before the gas, 1×1 k-points and 540 eV", "whole_molecule": {"held_by": "1 bond between its O and the face's Hf", "shortest_distances_Å": {"its O to the face's Hf": 2.38}, "bader_charge_of_the_bound_molecule_e": 0.0, "binding_energy_eV": {"r²SCAN+rVV10": -1.22, "rev-vdW-DF2": -1.01, "optB88-vdW": -1.24, "HSE06-D3(BJ)": -1.23, "ωB97M-V": -1.28, "spread": "0.27 eV (22%)"}, "vibrations": "calculated", "desorption": {"log10_prefactor_per_second_at_250_C": 17.8, "log10_rate_constant_per_second": {"r²SCAN+rVV10": [4.5, 7.1, 8.8], "rev-vdW-DF2": [7.0, 9.1, 10.5], "optB88-vdW": [4.4, 7.0, 8.7], "HSE06-D3(BJ)": [4.5, 7.0, 8.7], "ωB97M-V": [3.9, 6.5, 8.3], "spread": [3.1, 2.6, 2.2]}}}, "fastest_reaction_by_r²SCAN+rVV10_at_250_C": {"equation": "butanal → C₄H₇O* + H*, as an enolate", "doubts": ["Some of these results are doubtful; see the notes after them."], "sort": "loss of a proton from the carbon next to its C=O", "lengths_at_its_top_Å": {"C–H, parting": 1.37, "H–O, forming": 1.28, "O–Hf, forming": 2.19}, "bader_charge_of_the_gas's_atoms_at_its_end_e": -0.1, "barrier_eV": {"r²SCAN+rVV10": 0.86, "rev-vdW-DF2": 0.85, "optB88-vdW": 0.95, "HSE06-D3(BJ)": 0.96, "ωB97M-V": 1.2, "spread": "0.35 eV (41%)"}, "top_eV": {"r²SCAN+rVV10": -0.36, "rev-vdW-DF2": -0.16, "optB88-vdW": -0.28, "HSE06-D3(BJ)": -0.27, "ωB97M-V": -0.08, "spread": "0.28 eV (78%)"}, "reaction_energy_eV": {"r²SCAN+rVV10": -0.99, "rev-vdW-DF2": -0.76, "optB88-vdW": -0.91, "HSE06-D3(BJ)": -1.02, "ωB97M-V": -0.86, "spread": "0.26 eV (26%)"}, "vibrations": "calculated", "log10_prefactor_per_second_at_250_C": 12.6, "notes_on_the_results": {"doubts": ["By r²SCAN+rVV10 at 250 °C its product mostly falls back, so its rate rests on the assumed further step, and would be higher if that is quicker.", "Its reaction energy is that of a lower form of the product, to which no way was calculated."]}}, "log10_rate_of_the_fastest_reaction_per_site_per_second": {"r²SCAN+rVV10": [-5.0], "rev-vdW-DF2": [-4.0, -5.7, -6.8], "optB88-vdW": [-3.4, -4.3, -5.6], "HSE06-D3(BJ)": [-2.0, -3.2, -4.7], "ωB97M-V": [-4.2, -4.6, -5.8]}, "other_reactions": [{"equation": "butanal → butanal*, bound by its C and its O", "r²SCAN+rVV10": {"top_eV": -0.85, "reaction_energy_eV": -0.92}, "notes_on_the_results": {"doubts": ["At 250 °C its product mostly falls back."]}}, {"equation": "O–H* + butanal → O–(butanal·H)*", "r²SCAN+rVV10": {"reaction_energy_eV": -0.75}, "notes_on_the_results": {"doubts": ["At 250 °C its product mostly falls back.", "A neighbouring proton served, and at the path's end its group hasn't got the reacting group's own in return."]}}]}}, "inhibitor_layers": {"Ru(0001)": {"form": "a layer of C₄H₇O from butanal, held by C–Ru and O–Ru bonds (butanal → C₄H₇O* + ½ H₂)", "molecules_in_the_cell": 6, "molecules_per_nm2": 3.8, "height_Å": 4.8, "bonds_to_the_face": {"C–Ru": {"for_each_molecule": 3.0, "mean_Å": 2.32}, "O–Ru": {"for_each_molecule": 1.5, "mean_Å": 2.18}}, "share_of_the_face_hidden_from_above": 0.96, "widest_opening_from_above_Å": 0.7, "widest_opening_with_one_missing_Å": 2.8, "energy_of_adding_the_first_eV": {"r²SCAN+rVV10": -1.62, "rev-vdW-DF2": -1.35, "optB88-vdW": -1.27, "spread": "0.35 eV (22%)"}}, "HfO₂": {"no_layer": "No layer was built, since by r²SCAN+rVV10 the whole molecule leaves within a second even at 100 °C, and no reaction that was found would leave a lasting product within an hour at 1 kPa and up to 400 °C."}}, "precursor_on_a_full_layer": {"Ru(0001)": {"cell": "1.57 nm², with 172 atoms in the slab and its layer, 2×2 k-points and a cutoff of 540 eV", "not_searched": ["The clean face's reaction Ru(EtCp)₂ → Ru(EtCp)* + EtCp* wasn't searched here.", "The products of an attack at the O that anchors the inhibitor, with a ligand going to the face's Ru didn't keep their bonds as DFT relaxed them."], "whole_molecule": {"held_by": "no bond or hydrogen bond, going by distances", "shortest_distances_Å": {"its H to an inhibitor's H": 2.14}, "height_of_its_Ru_above_the_undisturbed_layer's_highest_heavy_atom_Å": 2.2, "bader_charge_of_the_bound_molecule_e": 0.02, "binding_energy_eV": {"r²SCAN+rVV10": -0.82, "rev-vdW-DF2": -0.7, "optB88-vdW": -0.97, "spread": "0.27 eV (33%)"}, "vibrations": "estimated", "desorption": {"log10_prefactor_per_second_at_250_C": 18.2, "log10_rate_constant_per_second": {"r²SCAN+rVV10": [9.8, 11.4, 12.5], "rev-vdW-DF2": [11.2, 12.6, "at once"], "optB88-vdW": [8.1, 10.0, 11.3], "spread": [3.1, 2.6, null]}}}, "fastest_reaction_by_r²SCAN+rVV10_at_250_C": {"equation": "Ru(EtCp)₂ → C₁₄H₁₇Ru* + H*, by C–H scission", "doubts": ["Some of these results are doubtful; see the notes after them."], "sort": "scission of one of its C–H bonds", "lengths_at_its_top_Å": {"C–H, parting": 1.74}, "barrier_eV": {"r²SCAN+rVV10": 1.67, "rev-vdW-DF2": 1.71, "optB88-vdW": 1.7, "spread": "0.04 eV (2%)"}, "top_eV": {"r²SCAN+rVV10": 0.85, "rev-vdW-DF2": 1.01, "optB88-vdW": 0.74, "spread": "0.27 eV (32%)"}, "reaction_energy_eV": {"r²SCAN+rVV10": 0.21, "rev-vdW-DF2": 0.43, "optB88-vdW": 0.15, "spread": "0.28 eV (133%)"}, "vibrations": "estimated", "log10_prefactor_per_second_at_250_C": 12.4, "notes_on_the_results": {"doubts": ["By r²SCAN+rVV10 at 250 °C its H could return within a second, so its rate holds only if that H is carried off.", "The search moved inhibitors by up to 2.1 Å across the face, and the energies include that. No barrier to those moves was calculated, so the layer may block more than this shows."]}}, "log10_rate_of_the_fastest_reaction_per_site_per_second": {"r²SCAN+rVV10": [-10.8, -9.1, -8.0], "rev-vdW-DF2": [-12.6, -10.6, -9.2], "optB88-vdW": [-9.4, -8.0, -7.0], "spread": [3.2, 2.6, 2.2]}}}, "precursor_on_a_layer_with_one_molecule_missing": {"Ru(0001)": {"cell": "1.57 nm², with 160 atoms in the slab and its layer, 2×2 k-points and a cutoff of 540 eV", "doubts": ["Some of these results are doubtful; see the notes after them."], "not_searched": ["The clean face's reaction Ru(EtCp)₂ → Ru(EtCp)* + EtCp* wasn't searched here.", "The products of an attack at the O that anchors the inhibitor, with a ligand going to the face's Ru didn't keep their bonds as DFT relaxed them."], "whole_molecule": {"held_by": "no bond or hydrogen bond, going by distances", "shortest_distances_Å": {"its H to an inhibitor's O": 2.21}, "height_of_its_Ru_above_the_undisturbed_layer's_highest_heavy_atom_Å": 1.0, "bader_charge_of_the_bound_molecule_e": -0.01, "binding_energy_eV": {"r²SCAN+rVV10": -0.95, "rev-vdW-DF2": -0.82, "optB88-vdW": -1.19, "spread": "0.37 eV (39%)"}, "vibrations": "estimated", "desorption": {"log10_prefactor_per_second_at_250_C": 18.2, "log10_rate_constant_per_second": {"r²SCAN+rVV10": [8.2, 10.1, 11.4], "rev-vdW-DF2": [9.8, 11.5, 12.5], "optB88-vdW": [5.4, 7.9, 9.5], "spread": [4.4, 3.6, 3.0]}}}, "fastest_reaction_by_r²SCAN+rVV10_at_250_C": {"equation": "Ru(EtCp)₂ → C₁₄H₁₇Ru* + H*, by C–H scission", "doubts": ["Some of these results are doubtful; see the notes after them."], "sort": "scission of one of its C–H bonds", "lengths_at_its_top_Å": {"C–H, parting": 1.58}, "barrier_eV": {"r²SCAN+rVV10": 0.36, "rev-vdW-DF2": 0.56, "optB88-vdW": 0.8, "spread": "0.44 eV (122%)"}, "top_eV": {"r²SCAN+rVV10": -0.59, "rev-vdW-DF2": -0.26, "optB88-vdW": -0.39, "spread": "0.33 eV (56%)"}, "reaction_energy_eV": {"r²SCAN+rVV10": -1.37, "rev-vdW-DF2": -0.95, "optB88-vdW": -1.08, "spread": "0.42 eV (31%)"}, "vibrations": "estimated", "log10_prefactor_per_second_at_250_C": 11.9, "notes_on_the_results": {"doubts": ["By r²SCAN+rVV10 at 250 °C its H could return within a second, so its rate holds only if that H is carried off.", "The search moved inhibitors by up to 2.1 Å across the face, and the energies include that. No barrier to those moves was calculated, so the layer may block more than this shows."]}}, "log10_rate_of_the_fastest_reaction_per_site_per_second": {"r²SCAN+rVV10": [4.2, 3.9, 3.2], "rev-vdW-DF2": [2.1, 1.2, 0.6], "optB88-vdW": [2.5, 1.7]}, "notes_on_the_results": {"doubts": ["The search moved inhibitors by up to 1.7 Å across the face, and the energies include that. No barrier to those moves was calculated, so the layer may block more than this shows."]}}}, "comparison": {"about": "These are calculated steps on ideal slabs, and no forecast of whether or where a film grows, even where the methods agree. A rule that we built on such steps called 22 of 50 published cases of selective deposition rightly (44%), where always saying “no selectivity” gets 25. What follows comes from the same states as the rates above. The precursor's uptake is how often an empty site gains it for at least a second. Where the bound molecule stays that long, every collision is assumed to count, less any that a calculated saddle before that state turns back. Otherwise it's the collisions times the chance of its likeliest reaction that leaves its central atom there. It has a range where a product can fall back or carry that atom off, or where the whole molecule, if it ignored its neighbours, would fill most sites but leaves within a second, as the further step that uses that state up takes a second or no time. Where r²SCAN+rVV10 has a by-product leave within that second, its calculated exit is the further step, and gives no range. By our own criterion the inhibitor stays where a lone molecule takes the layer's form within 100 s at 100 Pa, and then can't return to the gas within a second. A form that loses an H to a metal, or an acidic one to a bare metallic nitride's N or a metal's adsorbed O (whose hop to the metal is assumed), stays instead unless it's over 0.2 eV uphill in free energy, with that H adsorbed or gone as H₂ at 0.1 Pa, and always where we lack the H's energy. The layer is then taken to be complete, unless heat removes one of its molecules, or takes one over the top of a scission on a metal (other than a β hydrogen's), within a second, which may only thin it, and the precursor then has no rate. Nor has it where a form that wouldn't last crosses such a top, or loses one of two fragments other than H, sooner than it returns to the gas. Otherwise, where no form stays the surface is taken to be clean, though a few molecules may still break there, and where only another form does, whose layer wasn't calculated, the precursor has no rate. A layer is full by our own cut-off on what a further molecule gains, and a missing molecule's site is as it was before the inhibitor came. Further bonds, cross-links and reactions of a molecule's leftover ligands are left out, and only a few sorts of loss were searched. A form that has given off a by-product is assumed not to return, though on a hydroxylated oxide it might, by taking a neighbouring OH's proton.", "the_inhibitor's_fate": {"Ru(0001)": {"note": "These leave out its decomposition, which has no calculated rate.", "r²SCAN+rVV10": ["stays unless it decomposes", "stays unless it decomposes", "stays unless it decomposes"], "rev-vdW-DF2": ["stays unless it decomposes", "stays unless it decomposes", "stays unless it decomposes"], "optB88-vdW": ["stays unless it decomposes", "stays unless it decomposes", "stays unless it decomposes"]}, "HfO₂": {"r²SCAN+rVV10": ["doesn't stay", "doesn't stay", "doesn't stay"], "rev-vdW-DF2": ["doesn't stay", "doesn't stay", "doesn't stay"], "optB88-vdW": ["doesn't stay", "doesn't stay", "doesn't stay"], "HSE06-D3(BJ)": ["doesn't stay", "doesn't stay", "doesn't stay"], "ωB97M-V": ["doesn't stay", "doesn't stay", "doesn't stay"]}}, "log10_of_the_precursor's_uptake_on_Ru(0001)_over_that_on_HfO₂": {"without the inhibitor": {"r²SCAN+rVV10": ["0.0 to 15.3", 13.0, 11.7], "rev-vdW-DF2": [16.9, 14.3, 12.9], "optB88-vdW": ["0.0 to 13.0", "0.0 to 10.7", 9.6], "spread": [16.9, 14.3, 3.3]}}, "at_250_C": {"the inhibitor": "By r²SCAN+rVV10, on Ru(0001) the inhibitor stays unless it decomposes, and on HfO₂ it doesn't stay. On Ru(0001) no rate is given for the layer's loss by heat or H₂. On HfO₂ the inhibitor might stay by a reaction that was only partly calculated. The film's own surface is like Ru(0001), so in this model further doses of the inhibitor would fare on the film as they do there.", "without the inhibitor": "By r²SCAN+rVV10, on Ru(0001) the precursor binds by 3.2 eV and stays, and is assumed to be taken up at every collision, which is an upper limit, as any barrier on its way in is left out. On Ru(0001) its bound state already has a bond far longer than in the gas, and so is partly reacted. On HfO₂ the precursor is taken up by reacting (O–H* + Ru(EtCp)₂ → O–Ru(EtCp)* + EtCpH), at about 10^-9 s⁻¹. Its calculated uptake is at least tenfold faster on Ru(0001) by r²SCAN+rVV10 and rev-vdW-DF2, but left undecided between the two by optB88-vdW."}}}